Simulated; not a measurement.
{"formula": "Mg3Pd2Zn2Ga4", "space_group": "P-3m1", "property": "optical response and colour of a metal", "method": {"name": "r²SCAN", "program": "dft", "known_error": "In our tests on 21 metals, its reflectance near 633 nm missed the measured one by 4 percentage points in the median, but by 19 to 28 in copper, TiN and AuAl₂, and in an earlier test by 38 in VN."}, "notes": ["The spectrum is that of independent particles, without local fields or spin–orbit coupling. The free electrons' damping isn't calculated, but taken as 0.1 eV. The transitions between bands are smeared by 0.1 eV, and their lifetimes, which would smooth peaks and dips, are left out.", "A reflectance is a flat surface's at normal incidence, and the colour is that of its mirror reflection in daylight. They and ε are means over polarisations. The film is free-standing and has that mean ε, and the sunlight is AM1.5G. The sphere is far smaller than the wavelength, and a value for a range is a mean over photon energy. The dip is the lowest clear local minimum from 390 to 750 nm, and its place is only rough.", "The lowest plasmon is taken as the first energy at which ε₁ rises through zero with an ε₂ under 2, or under 5 if that zero is sharp. The strongest peak of energy loss can lie far higher. Over 8 eV ε₁ often grazes zero, so the plasmon can be many eV wide, and another zero could have counted. Its energy hasn't been tested against measurement."], "structure": {"cell": {"a": 4.368, "c": 11.54}, "sites": [["Mg", "1a", 0, 0, 0], ["Mg", "2c", 0, 0, 0.2594], ["Pd", "2d", "1/3", "2/3", 0.1321], ["Zn", "2d", "1/3", "2/3", 0.5855], ["Ga", "2d", "1/3", "2/3", 0.3614], ["Ga", "2d", "1/3", "2/3", 0.8843]], "relaxed_in": "r²SCAN", "starting_structure": "a calculated one from the Alexandria database"}, "values": {"unscreened_plasma_energy_of_free_electrons_eV": 6.55, "least_unscreened_plasma_energy_over_polarisations_eV": 6.3, "polarisation_of_plasmon_and_onset": "none, as they are those of the mean ε", "lowest_plasmon_eV": 13.51, "interband_onset_eV": null, "reflectance_percent": {"450 nm": 68, "550 nm": 61, "633 nm": 63, "650 nm": 67}, "permittivity_at_633_nm": {"ε1": -10, "ε2": 13}, "dip_in_reflectance": {"wavelength_nm": 580, "reflectance_percent": 58}, "interband_ε2": {"0.5 eV": 105, "0.75 eV": 63, "1 eV": 40, "1.25 eV": 24, "1.5 eV": 19, "2 eV": 13, "3 eV": 12, "5 eV": 4.2}, "plasmonic_quality_−ε1/ε2_at_633_nm": 0.77, "colour_CIELAB": {"L*": 82, "a*": 1, "b*": -6, "C*": 6}, "sunlight_absorbed_by_an_opaque_piece_percent": 26, "daylight_through_a_10_nm_film_percent": 24, "width_of_hyperbolic_range_eV": 0.0, "absorption_of_a_small_sphere_in_water_um2_per_um3": {"400 to 700 nm": 14, "700 to 1350 nm": 3.2}, "mean_interband_ε2_from_800_to_2500_nm": 45}, "ground_state": {"method": "r²SCAN", "program": "dft", "energy_above_hull_meV_per_atom": 75, "magnetic_order": "none"}, "notes_on_the_results": {"notes": ["The free electrons' plasma energy is 6.55 eV (6.7 across c and 6.3 along c). With the transitions between bands, the lowest plasmon lies at 13.51 eV, where the mean ε₁ rises through zero and ε₂, with the free electrons' part, is 0.65.", "Up to 8 eV, the mean ε₂ of the transitions between bands has a local peak of 19 at 2.4 eV. It is already over 1 at 0.3 eV, the lowest energy that is looked at, so no onset is given. A clear window, in which it stays under 1 just above the plasmon, is looked for only where the plasmon lies under 5 eV.", "At 633 nm, by axis, ε is −5.2 + 12i across c and −20 + 15i along c. Depending on the polarisation, it reflects 56% across c and 78% along c, a contrast of 22 points.", "Between 0.5 and 5 eV, a small sphere of it in water absorbs with its most prominent peak at 2.00 eV, where its cross-section for each volume is 14 μm² per μm³ and ε is −3.6 + 12i for the polarisation that absorbs most. By 5 eV that cross-section has risen further, to 122. The sphere's plasmon needs ε₁ near −3.5 and a small ε₂.", "From 2.13 eV to 2.23 eV, ε₁ is negative for one polarisation and positive for another. But to count as hyperbolic it has to be larger in size than ε₂ in both, and no such range is 0.05 eV wide. Within that stretch it comes nearest at 2.16 eV, where ε is 0.44 + 17i across c and −15 + 15i along c."]}, "run_times": {"this_property": ["r²SCAN single point with independent-particle optics (11 atoms, 400 k-points, 141 bands, k·p interpolation between the k-points): 2.1 min on 4 vCPUs (AMD EPYC)."]}}